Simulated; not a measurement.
{"formula": "TiTaVO6", "space_group": "P4_2nm", "property": "a calculation that gave no result", "of": {"calculation": "magnetocrystalline anisotropy", "settings": {"functional": "r2SCAN", "self-consistent": false}}, "method": {"name": "magnetocrystalline anisotropy, for the crystal as relaxed in r²SCAN+U (U = 1.4 eV on Ti and 1 eV on V)", "program": "dft"}, "notes": ["The remaining notes are on the crystal's structure and ground state.", "In our tests on oxides, the gap in r²SCAN with a U missed measured ones by 0.5 eV on average, and was about as often too wide as too narrow.", "r²SCAN+U can choose the wrong magnetic order, or give one to a crystal that really has none."], "structure": {"cell": {"a": 4.651, "c": 9.048}, "sites": [["Ti", "2a", 0, 0, 0], ["Ta", "2a", 0, 0, 0.3377], ["V", "2a", 0, 0, 0.6693], ["O", "4c", 0.1946, 0.1946, 0.1686], ["O", "4c", 0.1976, 0.1976, 0.84], ["O", "4c", 0.2012, 0.2012, 0.4989]], "relaxed_in": "r²SCAN+U (U = 1.4 eV on Ti and 1 eV on V)", "starting_structure": "a calculated one from the Alexandria database"}, "ground_state": {"method": "r²SCAN+U", "program": "dft", "energy_above_hull_meV_per_atom": 4, "magnetic_order": "antiferromagnetic"}, "notes_on_the_results": {"notes": ["The anisotropy is not settled, since the spins' response to spin–orbit coupling comes out unstable. An unstable response may be the method's fault, or the calculated collinear order may be no minimum."]}, "run_times": {"this_calculation": ["r²SCAN single point with force-theorem magnetic anisotropy, stopped by an error, 3 runs (36 atoms, 45 k-points, spin-polarised): 2.2 to 3.0 min each on 16 vCPUs (AMD EPYC), summing to 7.9 min."]}}